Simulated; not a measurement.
{"material": "amorphous Si₅₄K₃₀B₁₆ oxide", "nominal_atomic_percent": {"B": 6.48, "K": 12.15, "O": 59.51, "Si": 21.86}, "how_its_cells_were_made": "The learned potential PET-MAD-S 1.6 cooled 6 melts of about 100 atoms (starting temperature 4000 to 4500 K) at 110 to 120 K/ps, with its pressure corrected to DFT's, to 45% of their starting temperature, and then to 300 K in a few ps. VASP, in r²SCAN+rVV10 without spin, then relaxed each glass's atoms and volume at 0 K. Springs kept the hot anions from pairing. So fast a quench leaves more disorder than a real glass has, and the composition may really crystallise or unmix.", "cell": "Number 6 of 6. One cell's values scatter about the glass's.", "atoms_in_the_cell": {"B": 7, "K": 13, "O": 61, "Si": 22}, "structure": {"method": "A learned potential's quench, last relaxed in r²SCAN+rVV10 by our DFT code.", "cubic_cell_side_angstrom": 11.853, "positions_angstrom": {"B": [[2.0, 8.26, 11.01], [4.22, 1.46, 8.26], [2.68, 5.12, 6.59], [2.04, 4.59, 8.71], [6.57, 8.2, 5.41], [5.5, 10.53, 5.91], [10.43, 4.86, 7.96]], "K": [[9.5, 7.99, 3.47], [0.64, 2.33, 5.52], [1.76, 1.39, 1.91], [5.82, 8.53, 9.05], [3.89, 2.8, 10.99], [11.67, 4.88, 11.69], [6.76, 4.81, 8.77], [5.19, 9.49, 2.57], [8.59, 8.73, 11.05], [0.97, 8.26, 7.98], [1.81, 10.52, 5.07], [3.33, 4.85, 2.43], [8.88, 2.11, 11.57]], "O": [[5.45, 4.67, 6.24], [2.94, 1.14, 7.98], [5.09, 0.53, 3.14], [1.72, 0.12, 10.08], [5.76, 9.43, 5.18], [6.45, 4.68, 3.02], [7.04, 0.07, 10.68], [10.77, 5.89, 8.87], [4.66, 6.49, 10.92], [6.58, 2.29, 1.71], [5.38, 6.86, 1.73], [0.41, 1.44, 8.22], [6.11, 10.74, 7.15], [3.01, 3.88, 6.08], [11.4, 2.45, 2.94], [5.76, 9.71, 11.45], [10.99, 2.65, 10.37], [6.85, 7.6, 4.12], [4.87, 6.18, 4.09], [7.2, 11.09, 1.32], [0.25, 9.24, 1.67], [4.89, 2.26, 5.06], [6.67, 2.68, 10.14], [9.96, 10.03, 5.68], [1.65, 5.15, 7.5], [9.8, 6.53, 0.45], [3.36, 6.25, 6.26], [5.81, 7.31, 6.33], [9.37, 5.36, 7.2], [9.23, 0.86, 2.12], [5.6, 4.54, 0.57], [5.08, 0.4, 0.53], [1.33, 3.63, 9.33], [7.86, 8.5, 6.04], [2.32, 8.19, 0.47], [2.64, 0.98, 4.35], [7.84, 6.58, 2.27], [4.96, 0.82, 9.21], [8.13, 0.07, 5.93], [2.65, 9.36, 2.92], [11.55, 11.01, 11.59], [1.36, 10.83, 7.64], [10.98, 3.64, 7.84], [2.5, 5.08, 0.0], [8.18, 7.15, 8.97], [1.39, 9.35, 10.42], [11.55, 11.69, 2.35], [2.09, 10.77, 0.64], [8.48, 10.7, 3.62], [10.11, 8.05, 7.39], [7.47, 0.87, 8.31], [2.26, 7.22, 10.17], [3.94, 2.49, 1.69], [9.63, 10.2, 1.34], [8.17, 4.33, 1.01], [4.78, 2.58, 7.66], [10.32, 0.56, 4.51], [4.59, 11.47, 5.5], [8.57, 10.25, 7.92], [3.22, 5.04, 9.27], [7.19, 6.46, 11.64]], "Si": [[6.7, 3.9, 1.63], [8.4, 5.98, 0.86], [4.92, 6.14, 5.68], [4.56, 3.3, 6.21], [6.53, 1.22, 9.62], [9.46, 6.73, 8.18], [7.56, 11.44, 7.38], [6.32, 6.39, 3.1], [1.59, 0.3, 8.42], [6.18, 11.16, 11.84], [11.78, 2.77, 9.04], [5.12, 1.47, 1.78], [9.08, 9.17, 6.79], [9.23, 11.3, 4.94], [4.21, 0.86, 4.48], [10.65, 1.1, 2.97], [1.92, 9.37, 1.57], [8.57, 11.22, 2.08], [3.13, 5.9, 10.69], [5.68, 6.16, 0.29], [11.22, 10.53, 1.27], [1.25, 10.84, 11.09]]}}, "density": {"method": "The volume that VASP's r²SCAN+rVV10 gave after the learned potential's quench.", "known_error": "It was 4% from the measured density (root mean square) in 45 oxide glasses and dense films.", "g_per_cm3": 2.17}, "thermal_conductivity": {"method": "Calculated by the harmonic theory of Allen and Feldman, in r²SCAN+rVV10 without spin, by our plane-wave PAW DFT code. That relaxed the cell's atoms again at its volume, to 0.003 eV/Å, and found its force constants by perturbation theory, at 500 eV and Γ. They were interpolated to 4×4×4 wavevectors, with the long-ranged forces of the Born charges. A mode's diffusivity sums its couplings to the others by the heat flux, and we gave that sum's delta function a Gaussian's standard deviation of 1.3 meV, which is four spacings of the lower half of the modes. The modes have Bose–Einstein statistics, and the structure is frozen at every temperature. Anharmonicity, the long free paths of sound waves, any electrons' heat and a film's interfaces are left out.", "known_error": "It usually reads low, and it failed its check on films. For about 55 bulk oxide glasses at room temperature, it gave a median 0.8 of the measured value, and 0.65 to 1.1 for eight in ten. About a quarter of those were measured as diffusivities, which we multiplied by our own heat capacities. For 19 oxide and nitride films the median was 0.8 too, but that range was 0.5 to 1.6, and it predicted the changes between one laboratory's films no better than assuming none. In–Zn and In–Ga–Zn oxides read 0.45 to 0.75, and no oxide of Hf or Zr could be checked. Other temperatures are nearly unchecked, and the cold values can be much lower still, as Si₃N₄'s was at 100 K.", "at_300_k_w_per_m_k": 0.487, "along_x_y_and_z_at_300_k_w_per_m_k": [0.412, 0.503, 0.545], "by_temperature_w_per_m_k": {"100 K": 0.285, "150 K": 0.363, "200 K": 0.417, "250 K": 0.456, "300 K": 0.487, "400 K": 0.53, "500 K": 0.557, "600 K": 0.575}}, "dielectric_response": {"method": "Perturbation theory in r²SCAN+rVV10 by our DFT code, on a shifted 2×2×2 mesh, with the ions' part from the harmonic modes at Γ. One soft mode can dominate that part in a cell.", "known_error": "These weren't themselves checked against measurements. In 356 oxide cells both constants were a median 2% above those of a method in VASP, whose static constant erred by about 25% against measured oxides. That one was 1.6 to 1.8 times too high for five of nine films with much La or Zr, and only 0.4 to 0.6 of the four highest measured constants, those of Nb₂O₅, SrTa₂O₆, LaLuO₃ and a bismuth borate.", "electronic_dielectric_constant": 2.13, "static_dielectric_constant": 5.18, "mean_born_charges_e": {"B": 2.11, "K": 1.16, "O": -1.55, "Si": 2.93}}, "run_times": ["r²SCAN+rVV10 relaxation, perturbation theory with a field and Allen–Feldman sums in our DFT code (103 atoms): 567 s on 16 vCPUs (AMD EPYC)."]}